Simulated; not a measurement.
{"formula": "Zr2TiSnO8", "space_group": "P2", "property": "band gap", "method": {"name": "HSE06, without phonons or spin–orbit coupling, but for the values that name the coupling", "program": "dft"}, "notes": ["HSE06's band edges were sought on its k-mesh, at points where the ground state's bands lie at or near their edges, and where its own levels pointed to a narrower gap. So a place that symmetry doesn't fix is usually taken from those bands, and is only rough.", "The change that spin–orbit coupling makes to the gap is from HSE06 made self-consistent with it.", "Coordinates of k are in the reciprocal axes of the conventional cell."], "structure": {"cell": {"a": 4.824, "b": 5.693, "c": 5.15, "beta": 90.73}, "sites": [["Zr", "1a", 0, 0, 0], ["Zr", "1d", 0.5, 0.1359, 0.5], ["Ti", "1b", 0, 0.6456, 0.5], ["Sn", "1c", 0.5, 0.5064, 0], ["O", "2e", 0.2189, 0.9277, 0.6696], ["O", "2e", 0.2297, 0.7189, 0.1882], ["O", "2e", 0.2558, 0.4471, 0.6658], ["O", "2e", 0.2825, 0.2262, 0.1675]], "relaxed_in": "r²SCAN", "starting_structure": "a calculated one from the Materials Project"}, "values": {"band_gap_eV": 4.62, "gap_type": "indirect", "valence_top_at": "Γ", "conduction_bottom_at": "near k = (0.19, 0, −0.37)", "least_direct_gap_eV": 4.68, "least_direct_gap_at": "near k = (0.19, 0, −0.37)", "band_gap_with_spin_orbit_eV": 4.61, "least_direct_gap_with_spin_orbit_eV": 4.66}, "ground_state": {"method": "r²SCAN", "program": "dft", "energy_above_hull_meV_per_atom": 52, "band_gap_eV": 3.43, "band_gap_with_spin_orbit_eV": 3.42, "magnetic_order": "none"}, "notes_on_the_results": {"on_the_method": {"known_error": "In our tests on 35 oxides of early transition metals to which it gave over 4 eV, HSE06's gap was always wider than the measured one, mostly an edge of absorption, by 1.0 eV on average."}}, "run_times": {"this_property": ["HSE06 single point with band energies, 2 runs (12 atoms, 36 k-points): 15 s (bands at 9 k-points) and 40 s (bands at 1 k-point) on 16 vCPUs (AMD EPYC).", "HSE06+SOC single point with band energies (12 atoms, 36 k-points, bands at 1 k-point): 90 s on 16 vCPUs (AMD EPYC).", "Together these used 39 vCPU-minutes."]}}